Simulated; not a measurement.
{"formula": "CaGa2O4", "space_group": "P2_1/c", "property": "infrared spectrum", "method": {"name": "r²SCAN, from the harmonic vibrations at Γ and the Born charges", "program": "dft", "known_error": "In our tests of r²SCAN on 200 measured infrared and Raman lines of 41 crystals, half of the frequencies were within 1.6% and nine in ten within 7%, soft ones worst, but no intensity was compared with a measurement."}, "notes": ["By symmetry, the optical modes are 42Ag + 42Bg, seen in Raman spectra alone; and 41Au + 40Bu, seen in infrared spectra alone.", "Only a few kinds of bond are examined in naming a mode's motion, so it may also stretch others.", "The lines are at their harmonic, transverse frequencies. Stability away from Γ wasn't calculated. Intensities are areas, averaged over directions and for a mole of the formula as it's written. A relative one has the largest as 100, and is null where symmetry forbids the line. Brackets give the direction of the field that is absorbed. Only the main shares of the kinetic energy are given.", "The remaining notes are on the crystal's structure and ground state.", "The gap in r²SCAN is typically 20 to 30% too narrow, by our tests."], "structure": {"cell": {"a": 7.967, "b": 8.807, "c": 10.588, "beta": 94.86}, "sites": [["Ca", "4e", -0.0009, 0.2127, 0.1297], ["Ca", "4e", 0.4615, 0.236, 0.1468], ["Ga", "4e", 0.1749, 0.554, 0.1392], ["Ga", "4e", 0.2356, 0.059, 0.3698], ["Ga", "4e", 0.2898, 0.6096, 0.6177], ["Ga", "4e", 0.3011, 0.0951, 0.8907], ["O", "4e", 0.029, 0.5285, 0.825], ["O", "4e", 0.1362, 0.7426, 0.0702], ["O", "4e", 0.2085, 0.0703, 0.044], ["O", "4e", 0.2317, 0.2454, 0.2856], ["O", "4e", 0.2753, 0.0848, 0.5411], ["O", "4e", 0.2752, 0.587, 0.303], ["O", "4e", 0.3723, 0.5633, 0.7819], ["O", "4e", 0.4871, 0.6639, 0.5525]], "relaxed_in": "r²SCAN", "starting_structure": "a measured one from the Crystallography Open Database"}, "values": {"infrared_active_lines": 81, "strongest_line_cm-1": 518, "its_intensity_km_per_mol": 471, "total_intensity_km_per_mol": 3973, "highest_polar_longitudinal_frequency_cm-1": 786, "lines": [{"frequency_cm-1": 55, "symmetry": "Au (∥ b)", "relative_intensity": 0, "raman_active": false, "kinetic_energy": "Ga 43%, O 33%, Ca 25%"}, {"frequency_cm-1": 65, "symmetry": "Bg", "relative_intensity": null, "raman_active": true, "kinetic_energy": "O 48%, Ga 28%, Ca 24%"}, {"frequency_cm-1": 72, "symmetry": "Au (∥ b)", "relative_intensity": 0, "raman_active": false, "kinetic_energy": "O 43%, Ga 39%, Ca 18%"}, {"frequency_cm-1": 74, "symmetry": "Bu (⊥ b)", "relative_intensity": 1, "raman_active": false, "kinetic_energy": "Ga 34%, O 34%, Ca 32%"}, {"frequency_cm-1": 79, "symmetry": "Bg", "relative_intensity": null, "raman_active": true, "kinetic_energy": "Ga 57%, O 35%"}, {"frequency_cm-1": 80, "symmetry": "Ag", "relative_intensity": null, "raman_active": true, "kinetic_energy": "Ga 55%, O 24%, Ca 21%"}, {"frequency_cm-1": 83, "symmetry": "Bu (⊥ b)", "relative_intensity": 0, "raman_active": false, "kinetic_energy": "Ga 39%, O 38%, Ca 23%"}, {"frequency_cm-1": 84, "symmetry": "Bg", "relative_intensity": null, "raman_active": true, "kinetic_energy": "Ga 37%, O 33%, Ca 29%"}, {"frequency_cm-1": 89, "symmetry": "Bu (⊥ b)", "relative_intensity": 5, "raman_active": false, "kinetic_energy": "Ga 40%, O 37%, Ca 23%"}, {"frequency_cm-1": 91, "symmetry": "Au (∥ b)", "relative_intensity": 3, "raman_active": false, "kinetic_energy": "Ga 45%, O 43%"}, {"frequency_cm-1": 95, "symmetry": "Ag", "relative_intensity": null, "raman_active": true, "kinetic_energy": "Ga 52%, O 32%, Ca 17%"}, {"frequency_cm-1": 98, "symmetry": "Ag", "relative_intensity": null, "raman_active": true, "kinetic_energy": "O 50%, Ga 48%"}, {"frequency_cm-1": 107, "symmetry": "Bg", "relative_intensity": null, "raman_active": true, "kinetic_energy": "Ga 39%, O 31%, Ca 30%"}, {"frequency_cm-1": 110, "symmetry": "Ag", "relative_intensity": null, "raman_active": true, "kinetic_energy": "Ga 60%, O 27%"}, {"frequency_cm-1": 110, "symmetry": "Bg", "relative_intensity": null, "raman_active": true, "kinetic_energy": "Ga 63%, O 22%"}, {"frequency_cm-1": 115, "symmetry": "Au (∥ b)", "relative_intensity": 2, "raman_active": false, "kinetic_energy": "Ga 60%, O 27%"}, {"frequency_cm-1": 117, "symmetry": "Ag", "relative_intensity": null, "raman_active": true, "kinetic_energy": "Ga 71%, O 25%"}, {"frequency_cm-1": 124, "symmetry": "Ag", "relative_intensity": null, "raman_active": true, "kinetic_energy": "Ga 54%, Ca 26%, O 20%"}, {"frequency_cm-1": 124, "symmetry": "Bu (⊥ b)", "relative_intensity": 2, "raman_active": false, "kinetic_energy": "Ga 51%, O 30%, Ca 20%"}, {"frequency_cm-1": 126, "symmetry": "Bg", "relative_intensity": null, "raman_active": true, "kinetic_energy": "Ga 44%, O 29%, Ca 28%"}, {"frequency_cm-1": 128, "symmetry": "Bg", "relative_intensity": null, "raman_active": true, "kinetic_energy": "Ga 48%, Ca 35%, O 18%"}, {"frequency_cm-1": 131, "symmetry": "Au (∥ b)", "relative_intensity": 2, "raman_active": false, "kinetic_energy": "O 37%, Ga 33%, Ca 30%"}, {"frequency_cm-1": 133, "symmetry": "Bg", "relative_intensity": null, "raman_active": true, "kinetic_energy": "Ga 60%, O 21%, Ca 19%"}, {"frequency_cm-1": 133, "symmetry": "Bu (⊥ b)", "relative_intensity": 7, "raman_active": false, "kinetic_energy": "Ga 47%, O 36%, Ca 16%"}, {"frequency_cm-1": 135, "symmetry": "Ag", "relative_intensity": null, "raman_active": true, "kinetic_energy": "Ga 40%, Ca 31%, O 29%"}, {"frequency_cm-1": 135, "symmetry": "Au (∥ b)", "relative_intensity": 2, "raman_active": false, "kinetic_energy": "Ca 46%, O 31%, Ga 23%"}, {"frequency_cm-1": 141, "symmetry": "Bu (⊥ b)", "relative_intensity": 3, "raman_active": false, "kinetic_energy": "Ga 59%, O 30%"}, {"frequency_cm-1": 143, "symmetry": "Ag", "relative_intensity": null, "raman_active": true, "kinetic_energy": "Ca 60%, O 20%, Ga 19%"}, {"frequency_cm-1": 144, "symmetry": "Bg", "relative_intensity": null, "raman_active": true, "kinetic_energy": "Ga 54%, Ca 27%, O 19%"}, {"frequency_cm-1": 146, "symmetry": "Au (∥ b)", "relative_intensity": 3, "raman_active": false, "kinetic_energy": "Ga 46%, O 30%, Ca 25%"}, {"frequency_cm-1": 149, "symmetry": "Ag", "relative_intensity": null, "raman_active": true, "kinetic_energy": "Ga 38%, Ca 34%, O 28%"}, {"frequency_cm-1": 150, "symmetry": "Bg", "relative_intensity": null, "raman_active": true, "kinetic_energy": "Ga 50%, O 41%"}, {"frequency_cm-1": 151, "symmetry": "Bu (⊥ b)", "relative_intensity": 7, "raman_active": false, "kinetic_energy": "O 46%, Ga 36%, Ca 18%"}, {"frequency_cm-1": 158, "symmetry": "Au (∥ b)", "relative_intensity": 6, "raman_active": false, "kinetic_energy": "Ga 56%, O 30%"}, {"frequency_cm-1": 160, "symmetry": "Au (∥ b)", "relative_intensity": 3, "raman_active": false, "kinetic_energy": "Ga 57%, O 35%"}, {"frequency_cm-1": 161, "symmetry": "Bg", "relative_intensity": null, "raman_active": true, "kinetic_energy": "Ga 51%, Ca 32%, O 17%"}, {"frequency_cm-1": 162, "symmetry": "Au (∥ b)", "relative_intensity": 3, "raman_active": false, "kinetic_energy": "Ga 53%, O 26%, Ca 21%"}, {"frequency_cm-1": 170, "symmetry": "Ag", "relative_intensity": null, "raman_active": true, "kinetic_energy": "Ga 46%, O 29%, Ca 25%"}, {"frequency_cm-1": 174, "symmetry": "Bu (⊥ b)", "relative_intensity": 1, "raman_active": false, "kinetic_energy": "Ca 48%, O 31%, Ga 21%"}, {"frequency_cm-1": 175, "symmetry": "Ag", "relative_intensity": null, "raman_active": true, "kinetic_energy": "Ca 49%, Ga 34%, O 18%"}, {"frequency_cm-1": 175, "symmetry": "Au (∥ b)", "relative_intensity": 0, "raman_active": false, "kinetic_energy": "Ca 64%, O 22%"}, {"frequency_cm-1": 177, "symmetry": "Ag", "relative_intensity": null, "raman_active": true, "kinetic_energy": "Ca 36%, Ga 34%, O 30%"}, {"frequency_cm-1": 186, "symmetry": "Ag", "relative_intensity": null, "raman_active": true, "kinetic_energy": "Ca 42%, O 31%, Ga 27%"}, {"frequency_cm-1": 186, "symmetry": "Au (∥ b)", "relative_intensity": 14, "raman_active": false, "kinetic_energy": "Ca 50%, O 31%, Ga 19%"}, {"frequency_cm-1": 191, "symmetry": "Bu (⊥ b)", "relative_intensity": 14, "raman_active": false, "kinetic_energy": "Ga 39%, O 37%, Ca 23%"}, {"frequency_cm-1": 195, "symmetry": "Bg", "relative_intensity": null, "raman_active": true, "kinetic_energy": "O 56%, Ga 33%"}, {"frequency_cm-1": 198, "symmetry": "Bg", "relative_intensity": null, "raman_active": true, "kinetic_energy": "Ga 42%, O 36%, Ca 21%"}, {"frequency_cm-1": 200, "symmetry": "Bu (⊥ b)", "relative_intensity": 10, "raman_active": false, "kinetic_energy": "Ca 50%, O 33%, Ga 18%"}, {"frequency_cm-1": 201, "symmetry": "Ag", "relative_intensity": null, "raman_active": true, "kinetic_energy": "Ga 49%, O 41%"}, {"frequency_cm-1": 201, "symmetry": "Bu (⊥ b)", "relative_intensity": 8, "raman_active": false, "kinetic_energy": "Ga 42%, O 38%, Ca 20%"}, {"frequency_cm-1": 204, "symmetry": "Au (∥ b)", "relative_intensity": 3, "raman_active": false, "kinetic_energy": "Ca 43%, Ga 35%, O 21%"}, {"frequency_cm-1": 206, "symmetry": "Ag", "relative_intensity": null, "raman_active": true, "kinetic_energy": "O 41%, Ga 31%, Ca 29%"}, {"frequency_cm-1": 209, "symmetry": "Bu (⊥ b)", "relative_intensity": 3, "raman_active": false, "kinetic_energy": "O 48%, Ga 35%, Ca 17%"}, {"frequency_cm-1": 211, "symmetry": "Ag", "relative_intensity": null, "raman_active": true, "kinetic_energy": "O 44%, Ga 42%"}, {"frequency_cm-1": 213, "symmetry": "Bg", "relative_intensity": null, "raman_active": true, "kinetic_energy": "O 50%, Ga 31%, Ca 19%"}, {"frequency_cm-1": 215, "symmetry": "Au (∥ b)", "relative_intensity": 0, "raman_active": false, "kinetic_energy": "O 46%, Ga 41%"}, {"frequency_cm-1": 215, "symmetry": "Bu (⊥ b)", "relative_intensity": 8, "raman_active": false, "kinetic_energy": "Ga 48%, O 46%"}, {"frequency_cm-1": 224, "symmetry": "Bu (⊥ b)", "relative_intensity": 1, "raman_active": false, "kinetic_energy": "Ga 56%, O 27%, Ca 18%"}, {"frequency_cm-1": 224, "symmetry": "Bg", "relative_intensity": null, "raman_active": true, "kinetic_energy": "Ca 36%, Ga 33%, O 31%"}, {"frequency_cm-1": 226, "symmetry": "Au (∥ b)", "relative_intensity": 2, "raman_active": false, "kinetic_energy": "Ga 52%, O 37%"}, {"frequency_cm-1": 229, "symmetry": "Bg", "relative_intensity": null, "raman_active": true, "kinetic_energy": "Ga 51%, O 26%, Ca 23%"}, {"frequency_cm-1": 229, "symmetry": "Ag", "relative_intensity": null, "raman_active": true, "kinetic_energy": "O 57%, Ga 28%"}, {"frequency_cm-1": 235, "symmetry": "Au (∥ b)", "relative_intensity": 0, "raman_active": false, "kinetic_energy": "Ga 53%, O 30%, Ca 17%"}, {"frequency_cm-1": 238, "symmetry": "Bu (⊥ b)", "relative_intensity": 20, "raman_active": false, "kinetic_energy": "O 56%, Ga 26%, Ca 18%"}, {"frequency_cm-1": 241, "symmetry": "Bg", "relative_intensity": null, "raman_active": true, "kinetic_energy": "O 54%, Ca 25%, Ga 21%"}, {"frequency_cm-1": 244, "symmetry": "Ag", "relative_intensity": null, "raman_active": true, "kinetic_energy": "O 60%, Ga 22%, Ca 18%"}, {"frequency_cm-1": 247, "symmetry": "Au (∥ b)", "relative_intensity": 0, "raman_active": false, "kinetic_energy": "O 79%"}, {"frequency_cm-1": 250, "symmetry": "Bg", "relative_intensity": null, "raman_active": true, "kinetic_energy": "O 71%, Ga 18%"}, {"frequency_cm-1": 251, "symmetry": "Bu (⊥ b)", "relative_intensity": 6, "raman_active": false, "kinetic_energy": "Ca 53%, O 25%, Ga 22%"}, {"frequency_cm-1": 254, "symmetry": "Bu (⊥ b)", "relative_intensity": 0, "raman_active": false, "kinetic_energy": "O 51%, Ga 41%"}, {"frequency_cm-1": 255, "symmetry": "Au (∥ b)", "relative_intensity": 7, "raman_active": false, "kinetic_energy": "O 42%, Ga 40%, Ca 18%"}, {"frequency_cm-1": 262, "symmetry": "Au (∥ b)", "relative_intensity": 0, "raman_active": false, "kinetic_energy": "O 62%, Ga 25%"}, {"frequency_cm-1": 262, "symmetry": "Bu (⊥ b)", "relative_intensity": 6, "raman_active": false, "kinetic_energy": "Ga 53%, Ca 24%, O 23%"}, {"frequency_cm-1": 264, "symmetry": "Ag", "relative_intensity": null, "raman_active": true, "kinetic_energy": "O 52%, Ga 36%"}, {"frequency_cm-1": 266, "symmetry": "Bg", "relative_intensity": null, "raman_active": true, "kinetic_energy": "Ga 37%, O 36%, Ca 27%"}, {"frequency_cm-1": 269, "symmetry": "Bu (⊥ b)", "relative_intensity": 8, "raman_active": false, "kinetic_energy": "Ca 42%, O 33%, Ga 25%"}, {"frequency_cm-1": 269, "symmetry": "Ag", "relative_intensity": null, "raman_active": true, "kinetic_energy": "Ga 44%, Ca 31%, O 25%"}, {"frequency_cm-1": 272, "symmetry": "Bg", "relative_intensity": null, "raman_active": true, "kinetic_energy": "O 43%, Ca 37%, Ga 20%"}, {"frequency_cm-1": 275, "symmetry": "Bu (⊥ b)", "relative_intensity": 0, "raman_active": false, "kinetic_energy": "Ga 44%, O 29%, Ca 27%"}, {"frequency_cm-1": 281, "symmetry": "Au (∥ b)", "relative_intensity": 15, "raman_active": false, "kinetic_energy": "Ga 57%, O 36%"}, {"frequency_cm-1": 284, "symmetry": "Bg", "relative_intensity": null, "raman_active": true, "kinetic_energy": "Ga 46%, Ca 32%, O 22%"}, {"frequency_cm-1": 286, "symmetry": "Au (∥ b)", "relative_intensity": 5, "raman_active": false, "kinetic_energy": "O 45%, Ga 36%, Ca 18%"}, {"frequency_cm-1": 288, "symmetry": "Ag", "relative_intensity": null, "raman_active": true, "kinetic_energy": "O 44%, Ga 32%, Ca 24%"}, {"frequency_cm-1": 289, "symmetry": "Bu (⊥ b)", "relative_intensity": 17, "raman_active": false, "kinetic_energy": "O 50%, Ga 33%, Ca 18%"}, {"frequency_cm-1": 292, "symmetry": "Bg", "relative_intensity": null, "raman_active": true, "kinetic_energy": "O 46%, Ca 29%, Ga 25%"}, {"frequency_cm-1": 294, "symmetry": "Ag", "relative_intensity": null, "raman_active": true, "kinetic_energy": "O 43%, Ga 29%, Ca 29%"}, {"frequency_cm-1": 295, "symmetry": "Au (∥ b)", "relative_intensity": 0, "raman_active": false, "kinetic_energy": "Ca 41%, O 33%, Ga 27%"}, {"frequency_cm-1": 308, "symmetry": "Au (∥ b)", "relative_intensity": 0, "raman_active": false, "kinetic_energy": "O 57%, Ga 26%, Ca 17%"}, {"frequency_cm-1": 309, "symmetry": "Ag", "relative_intensity": null, "raman_active": true, "kinetic_energy": "O 47%, Ga 27%, Ca 26%"}, {"frequency_cm-1": 311, "symmetry": "Bg", "relative_intensity": null, "raman_active": true, "kinetic_energy": "O 44%, Ga 36%, Ca 20%"}, {"frequency_cm-1": 315, "symmetry": "Bu (⊥ b)", "relative_intensity": 8, "raman_active": false, "kinetic_energy": "O 44%, Ca 29%, Ga 27%"}, {"frequency_cm-1": 325, "symmetry": "Au (∥ b)", "relative_intensity": 0, "raman_active": false, "kinetic_energy": "Ca 35%, O 34%, Ga 31%"}, {"frequency_cm-1": 332, "symmetry": "Ag", "relative_intensity": null, "raman_active": true, "kinetic_energy": "O 57%, Ga 31%"}, {"frequency_cm-1": 338, "symmetry": "Bu (⊥ b)", "relative_intensity": 34, "raman_active": false, "kinetic_energy": "O 65%, Ga 25%"}, {"frequency_cm-1": 341, "symmetry": "Bg", "relative_intensity": null, "raman_active": true, "kinetic_energy": "O 47%, Ga 33%, Ca 20%"}, {"frequency_cm-1": 346, "symmetry": "Ag", "relative_intensity": null, "raman_active": true, "kinetic_energy": "O 49%, Ga 35%, Ca 16%"}, {"frequency_cm-1": 358, "symmetry": "Bg", "relative_intensity": null, "raman_active": true, "kinetic_energy": "O 61%, Ga 27%"}, {"frequency_cm-1": 359, "symmetry": "Bu (⊥ b)", "relative_intensity": 10, "raman_active": false, "kinetic_energy": "O 64%, Ga 28%"}, {"frequency_cm-1": 373, "symmetry": "Ag", "relative_intensity": null, "raman_active": true, "kinetic_energy": "O 86%"}, {"frequency_cm-1": 379, "symmetry": "Bg", "relative_intensity": null, "raman_active": true, "kinetic_energy": "O 72%, Ga 19%"}, {"frequency_cm-1": 385, "symmetry": "Au (∥ b)", "relative_intensity": 2, "raman_active": false, "kinetic_energy": "O 73%, Ga 19%"}, {"frequency_cm-1": 476, "symmetry": "Ag", "relative_intensity": null, "raman_active": true, "kinetic_energy": "O 78%, Ga 21%", "motion": "stretches Ga–O"}, {"frequency_cm-1": 476, "symmetry": "Au (∥ b)", "relative_intensity": 50, "raman_active": false, "kinetic_energy": "O 77%, Ga 22%", "motion": "stretches Ga–O"}, {"frequency_cm-1": 477, "symmetry": "Bu (⊥ b)", "relative_intensity": 9, "raman_active": false, "kinetic_energy": "O 86%", "motion": "stretches Ga–O"}, {"frequency_cm-1": 486, "symmetry": "Bg", "relative_intensity": null, "raman_active": true, "kinetic_energy": "O 85%", "motion": "stretches Ga–O"}, {"frequency_cm-1": 488, "symmetry": "Bu (⊥ b)", "relative_intensity": 20, "raman_active": false, "kinetic_energy": "O 86%", "motion": "stretches Ga–O"}, {"frequency_cm-1": 489, "symmetry": "Au (∥ b)", "relative_intensity": 0, "raman_active": false, "kinetic_energy": "O 87%", "motion": "stretches Ga–O"}, {"frequency_cm-1": 498, "symmetry": "Ag", "relative_intensity": null, "raman_active": true, "kinetic_energy": "O 80%, Ga 19%", "motion": "stretches Ga–O"}, {"frequency_cm-1": 498, "symmetry": "Bg", "relative_intensity": null, "raman_active": true, "kinetic_energy": "O 81%, Ga 16%", "motion": "stretches Ga–O"}, {"frequency_cm-1": 501, "symmetry": "Au (∥ b)", "relative_intensity": 2, "raman_active": false, "kinetic_energy": "O 89%", "motion": "stretches Ga–O"}, {"frequency_cm-1": 501, "symmetry": "Bg", "relative_intensity": null, "raman_active": true, "kinetic_energy": "O 87%", "motion": "stretches Ga–O"}, {"frequency_cm-1": 502, "symmetry": "Bu (⊥ b)", "relative_intensity": 28, "raman_active": false, "kinetic_energy": "O 88%", "motion": "stretches Ga–O"}, {"frequency_cm-1": 511, "symmetry": "Ag", "relative_intensity": null, "raman_active": true, "kinetic_energy": "O 89%", "motion": "stretches Ga–O"}, {"frequency_cm-1": 516, "symmetry": "Au (∥ b)", "relative_intensity": 3, "raman_active": false, "kinetic_energy": "O 88%", "motion": "stretches Ga–O"}, {"frequency_cm-1": 518, "symmetry": "Bu (⊥ b)", "relative_intensity": 100, "raman_active": false, "kinetic_energy": "O 79%, Ga 21%", "motion": "stretches Ga–O"}, {"frequency_cm-1": 524, "symmetry": "Ag", "relative_intensity": null, "raman_active": true, "kinetic_energy": "O 84%, Ga 16%", "motion": "stretches Ga–O"}, {"frequency_cm-1": 524, "symmetry": "Au (∥ b)", "relative_intensity": 59, "raman_active": false, "kinetic_energy": "O 76%, Ga 24%", "motion": "stretches Ga–O"}, {"frequency_cm-1": 525, "symmetry": "Bg", "relative_intensity": null, "raman_active": true, "kinetic_energy": "O 82%, Ga 17%", "motion": "stretches Ga–O"}, {"frequency_cm-1": 527, "symmetry": "Ag", "relative_intensity": null, "raman_active": true, "kinetic_energy": "O 82%, Ga 17%", "motion": "stretches Ga–O"}, {"frequency_cm-1": 534, "symmetry": "Bu (⊥ b)", "relative_intensity": 16, "raman_active": false, "kinetic_energy": "O 83%, Ga 17%", "motion": "stretches Ga–O"}, {"frequency_cm-1": 537, "symmetry": "Bg", "relative_intensity": null, "raman_active": true, "kinetic_energy": "O 84%, Ga 16%", "motion": "stretches Ga–O"}, {"frequency_cm-1": 540, "symmetry": "Ag", "relative_intensity": null, "raman_active": true, "kinetic_energy": "O 82%, Ga 17%", "motion": "stretches Ga–O"}, {"frequency_cm-1": 541, "symmetry": "Bu (⊥ b)", "relative_intensity": 18, "raman_active": false, "kinetic_energy": "O 81%, Ga 19%", "motion": "stretches Ga–O"}, {"frequency_cm-1": 549, "symmetry": "Au (∥ b)", "relative_intensity": 18, "raman_active": false, "kinetic_energy": "O 84%, Ga 16%", "motion": "stretches Ga–O"}, {"frequency_cm-1": 559, "symmetry": "Bg", "relative_intensity": null, "raman_active": true, "kinetic_energy": "O 86%", "motion": "stretches Ga–O"}, {"frequency_cm-1": 561, "symmetry": "Au (∥ b)", "relative_intensity": 6, "raman_active": false, "kinetic_energy": "O 82%, Ga 17%", "motion": "stretches Ga–O"}, {"frequency_cm-1": 562, "symmetry": "Bg", "relative_intensity": null, "raman_active": true, "kinetic_energy": "O 78%, Ga 22%", "motion": "stretches Ga–O"}, {"frequency_cm-1": 564, "symmetry": "Ag", "relative_intensity": null, "raman_active": true, "kinetic_energy": "O 83%, Ga 17%", "motion": "stretches Ga–O"}, {"frequency_cm-1": 564, "symmetry": "Bu (⊥ b)", "relative_intensity": 17, "raman_active": false, "kinetic_energy": "O 83%, Ga 16%", "motion": "stretches Ga–O"}, {"frequency_cm-1": 591, "symmetry": "Ag", "relative_intensity": null, "raman_active": true, "kinetic_energy": "O 81%, Ga 19%", "motion": "stretches Ga–O"}, {"frequency_cm-1": 602, "symmetry": "Bg", "relative_intensity": null, "raman_active": true, "kinetic_energy": "O 83%, Ga 17%", "motion": "stretches Ga–O"}, {"frequency_cm-1": 604, "symmetry": "Bu (⊥ b)", "relative_intensity": 16, "raman_active": false, "kinetic_energy": "O 83%, Ga 17%", "motion": "stretches Ga–O"}, {"frequency_cm-1": 613, "symmetry": "Au (∥ b)", "relative_intensity": 3, "raman_active": false, "kinetic_energy": "O 81%, Ga 19%", "motion": "stretches Ga–O"}, {"frequency_cm-1": 621, "symmetry": "Ag", "relative_intensity": null, "raman_active": true, "kinetic_energy": "O 89%", "motion": "stretches Ga–O"}, {"frequency_cm-1": 623, "symmetry": "Bg", "relative_intensity": null, "raman_active": true, "kinetic_energy": "O 88%", "motion": "stretches Ga–O"}, {"frequency_cm-1": 625, "symmetry": "Bu (⊥ b)", "relative_intensity": 28, "raman_active": false, "kinetic_energy": "O 89%", "motion": "stretches Ga–O"}, {"frequency_cm-1": 631, "symmetry": "Au (∥ b)", "relative_intensity": 3, "raman_active": false, "kinetic_energy": "O 90%", "motion": "stretches Ga–O"}, {"frequency_cm-1": 635, "symmetry": "Ag", "relative_intensity": null, "raman_active": true, "kinetic_energy": "O 89%", "motion": "stretches Ga–O"}, {"frequency_cm-1": 636, "symmetry": "Bu (⊥ b)", "relative_intensity": 9, "raman_active": false, "kinetic_energy": "O 89%", "motion": "stretches Ga–O"}, {"frequency_cm-1": 638, "symmetry": "Au (∥ b)", "relative_intensity": 9, "raman_active": false, "kinetic_energy": "O 90%", "motion": "stretches Ga–O"}, {"frequency_cm-1": 651, "symmetry": "Bg", "relative_intensity": null, "raman_active": true, "kinetic_energy": "O 90%", "motion": "stretches Ga–O"}, {"frequency_cm-1": 653, "symmetry": "Ag", "relative_intensity": null, "raman_active": true, "kinetic_energy": "O 91%", "motion": "stretches Ga–O"}, {"frequency_cm-1": 655, "symmetry": "Bu (⊥ b)", "relative_intensity": 63, "raman_active": false, "kinetic_energy": "O 90%", "motion": "stretches Ga–O"}, {"frequency_cm-1": 658, "symmetry": "Au (∥ b)", "relative_intensity": 25, "raman_active": false, "kinetic_energy": "O 89%", "motion": "stretches Ga–O"}, {"frequency_cm-1": 666, "symmetry": "Bg", "relative_intensity": null, "raman_active": true, "kinetic_energy": "O 91%", "motion": "stretches Ga–O"}, {"frequency_cm-1": 677, "symmetry": "Ag", "relative_intensity": null, "raman_active": true, "kinetic_energy": "O 90%", "motion": "stretches Ga–O"}, {"frequency_cm-1": 681, "symmetry": "Au (∥ b)", "relative_intensity": 18, "raman_active": false, "kinetic_energy": "O 90%", "motion": "stretches Ga–O"}, {"frequency_cm-1": 682, "symmetry": "Bg", "relative_intensity": null, "raman_active": true, "kinetic_energy": "O 88%", "motion": "stretches Ga–O"}, {"frequency_cm-1": 690, "symmetry": "Ag", "relative_intensity": null, "raman_active": true, "kinetic_energy": "O 88%", "motion": "stretches Ga–O"}, {"frequency_cm-1": 690, "symmetry": "Bu (⊥ b)", "relative_intensity": 25, "raman_active": false, "kinetic_energy": "O 89%", "motion": "stretches Ga–O"}, {"frequency_cm-1": 713, "symmetry": "Bg", "relative_intensity": null, "raman_active": true, "kinetic_energy": "O 89%", "motion": "stretches Ga–O"}, {"frequency_cm-1": 715, "symmetry": "Au (∥ b)", "relative_intensity": 12, "raman_active": false, "kinetic_energy": "O 94%", "motion": "stretches Ga–O"}, {"frequency_cm-1": 716, "symmetry": "Bu (⊥ b)", "relative_intensity": 8, "raman_active": false, "kinetic_energy": "O 91%", "motion": "stretches Ga–O"}, {"frequency_cm-1": 727, "symmetry": "Ag", "relative_intensity": null, "raman_active": true, "kinetic_energy": "O 92%", "motion": "stretches Ga–O"}, {"frequency_cm-1": 736, "symmetry": "Bu (⊥ b)", "relative_intensity": 5, "raman_active": false, "kinetic_energy": "O 93%", "motion": "stretches Ga–O"}, {"frequency_cm-1": 740, "symmetry": "Au (∥ b)", "relative_intensity": 0, "raman_active": false, "kinetic_energy": "O 88%", "motion": "stretches Ga–O"}, {"frequency_cm-1": 743, "symmetry": "Bg", "relative_intensity": null, "raman_active": true, "kinetic_energy": "O 89%", "motion": "stretches Ga–O"}, {"frequency_cm-1": 752, "symmetry": "Bg", "relative_intensity": null, "raman_active": true, "kinetic_energy": "O 97%", "motion": "stretches Ga–O"}, {"frequency_cm-1": 754, "symmetry": "Ag", "relative_intensity": null, "raman_active": true, "kinetic_energy": "O 96%", "motion": "stretches Ga–O"}, {"frequency_cm-1": 756, "symmetry": "Bu (⊥ b)", "relative_intensity": 11, "raman_active": false, "kinetic_energy": "O 94%", "motion": "stretches Ga–O"}, {"frequency_cm-1": 758, "symmetry": "Ag", "relative_intensity": null, "raman_active": true, "kinetic_energy": "O 95%", "motion": "stretches Ga–O"}, {"frequency_cm-1": 759, "symmetry": "Au (∥ b)", "relative_intensity": 1, "raman_active": false, "kinetic_energy": "O 93%", "motion": "stretches Ga–O"}, {"frequency_cm-1": 762, "symmetry": "Bg", "relative_intensity": null, "raman_active": true, "kinetic_energy": "O 93%", "motion": "stretches Ga–O"}, {"frequency_cm-1": 768, "symmetry": "Au (∥ b)", "relative_intensity": 0, "raman_active": false, "kinetic_energy": "O 94%", "motion": "stretches Ga–O"}, {"frequency_cm-1": 770, "symmetry": "Bu (⊥ b)", "relative_intensity": 4, "raman_active": false, "kinetic_energy": "O 92%", "motion": "stretches Ga–O"}]}, "ground_state": {"method": "r²SCAN", "program": "dft", "energy_above_hull_meV_per_atom": 1, "magnetic_order": "none"}, "notes_on_the_results": {"notes": ["The Born charges, as means over directions and each element's atoms, are 2.44 for Ca, 2.68 for Ga and −1.95 for O. A line's dipole needn't follow from the mean Born charges, since their principal values run from −2.54 to −1.29 for O."]}, "run_times": {"this_property": ["r²SCAN DFPT Γ-point phonons, permittivity and Born charges with their ground state (56 atoms, 18 k-points, further k-points of its own for the field's response): 12 min on 16 vCPUs (AMD EPYC)."]}}